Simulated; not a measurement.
{"formula": "Y2Ti2O7", "space_group": "C2/m", "property": "orbital make-up of the electronic states", "method": {"name": "r²SCAN, with Löwdin's projections of the states", "program": "our DFT code", "known_error": "In our tests on 61 crystals, our DFT code and VASP agreed within 0.05 eV on a centre and 1 point on a share nine times in ten, but another choice of orbitals often changes a share by 10 to 60% of itself, and typically moves a centre by 0.1 eV, or by 0.3 for an early metal's d and 0.7 for a metal's p."}, "notes": ["Our DFT code projects the states on free atoms' orbitals, made orthogonal by Löwdin's method, and our own script averages over energy, so counts and shares are approximate.", "A shell's centre is the mean energy of the middle 80% of its filled states, over all its element's atoms, and its marks are the means around their 10% and 90% points. Its count includes its share of the bonds, so a formally empty shell has one too.", "What a shell has below the lowest energy that is counted, as in the 2s bands of N, O and F, is left out, so its count can be short.", "Energies are from the valence-band top, and states are counted down to −12 eV. A shell may have gaps between its marks, so its centre is a mean and needn't be a level. Weight in a distant band can pull a mark far out, and the centre too.", "The shares of the highest filled and the lowest empty state are means over any states that are degenerate with them. Those within 0.3 eV can differ, since a flatter band nearby can outweigh that state.", "The rest of the states lies in shells that aren't named, such as most elements' outer s, or in no orbital, as between the atoms. Most metals' empty p shells aren't projected on, so their neighbours' counts and shares take in part of that weight.", "The d shell of Y is wide enough to take in part of the neighbours' states, so its weight in the filled states can be too high.", "The remaining notes are on the crystal's structure and ground state.", "In a wide-gap oxide of Ti, V, Nb, Ta, Mo or W, the gap in r²SCAN is typically 0 to 15% below the measured edge of absorption, by our tests."], "caution": "The crystal's structure or ground state is in some doubt; see the notes after the results.", "structure": {"cell": {"a": 6.768, "b": 9.361, "c": 5.218, "beta": 101.17}, "sites": [["Y", "4g", 0, 0.3098, 0], ["Ti", "4i", 0.2449, 0, 0.4027], ["O", "2c", 0, 0, 0.5], ["O", "4i", 0.4219, 0, 0.7226], ["O", "8j", 0.2337, 0.1626, 0.2082]], "relaxed_in": "r²SCAN", "starting_structure": "a calculated one from the Alexandria database"}, "values": {"filled_shells": {"Y 4d": {"electrons_per_atom": 1.1, "centre_eV": -2.31, "lower_mark_eV": -3.2, "upper_mark_eV": -0.9}, "Ti 3d": {"electrons_per_atom": 2.0, "centre_eV": -2.48, "lower_mark_eV": -3.2, "upper_mark_eV": -1.3}, "O 2p": {"electrons_per_atom": 4.9, "centre_eV": -1.74, "lower_mark_eV": -3.1, "upper_mark_eV": -0.4}}, "shares_within_0.3_eV_of_the_valence_band_top_percent": {"O 2p": 96, "Y 4d": 1, "Ti 3d": 1, "the rest": 2}, "shares_within_0.3_eV_of_the_conduction_band_bottom_percent": {"Ti 3d": 84, "O 2p": 10, "Y 4d": 4, "the rest": 2}, "shares_of_the_highest_filled_state_percent": {"O 2p": 98, "the rest": 2}, "shares_of_the_lowest_empty_state_percent": {"Ti 3d": 86, "O 2p": 8, "Y 4d": 4, "the rest": 3}}, "ground_state": {"method": "r²SCAN", "program": "our DFT code", "energy_above_hull_meV_per_atom": 43, "magnetic_order": "none"}, "notes_on_the_results": {"notes": ["The remaining notes are on the crystal's structure and ground state.", "The crystal lies 43 meV per atom above another structure of this formula, one built by analogy with a form of Nd₂Ti₂O₇, in space group P2_1.", "Another structure of this formula, a measured one (COD 4030878) in space group Fd-3m, lies 34 meV per atom below the crystal."]}, "run_times": {"this_property": ["Our DFT code, r²SCAN single point with density of states (11 atoms, 5×5×5 k-mesh, 1,100-point k-mesh for the density of states): 26 s on 16 vCPUs (Intel Xeon)."]}}